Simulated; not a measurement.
{"step": "Rh(Cp)* → Rh* + (Cp)*", "abbreviations": {"Cp": "cyclopentadienyl, C5H5"}, "face": "Rh(211)", "about": "Part of a network of reactions for the thermal atomic layer deposition of Rh on itself. The slab was cut from the crystal at rev-vdW-DF2's lattice (a = 3.811 Å), and is 8.4 Å thick, with its lowest 50% of atoms held. It has (111) terraces three atoms wide, between (100) steps. In rev-vdW-DF2's tests of this slab with Cl, CO and an adatom, a finer k-mesh than the energies' moved an energy of adsorption by up to 0.02 eV (1.3%), a wider cell (where the site was the same) by 0.006 eV (0.4%), and more held layers by 0.03 eV (1.7%), where the percentages are of those energies' mean size. The clean slab has no moment in rev-vdW-DF2, but r²SCAN+rVV10 has a magnetic state that is 2 meV an atom lower, which isn't used.", "method": "Plane-wave PAW DFT in our DFT code. rev-vdW-DF2 made the structures and vibrations, from starts that learned potentials proposed, and r²SCAN+rVV10, optB88-vdW and RPBE are single points on those structures. optB88-vdW is close kin to rev-vdW-DF2, so their agreement shows little, and RPBE has no dispersion, so it binds large fragments too weakly. A star marks what is adsorbed. Each fragment is alone in its cell on a clean face, where a film that grows is crowded and rough. Energies are electronic, with no zero-point energy unless they say so. The slab is Rh72, with its lowest 36 atoms held, in a cell of 1.07 nm² by 25 Å, with a dipole correction. Its k-mesh is 2×2 shifted for structures and 3×3 for energies, which are extrapolated from a Gaussian smearing of 0.2 eV. Each energy had a search for lower electronic states. rev-vdW-DF2's also tested for a magnet, and the other methods have spin only where it found one. Wavenumbers are with the slab held still, so by the reduced mass the stretch of a bond to one of its atoms is too low, by up to about half where that atom is much the lighter. Reactants and products are each at their lowest found, and apart, from runs that aren't among those timed here. Atoms count as bonded within 1.22 times the sum of their covalent radii plus 0.1 Å, and hollows of different stacking aren't told apart.", "search": "The learned potential PET-MAD began 32 scans, and refined the lowest, which it also tried at 24 other places. Another learned potential climbed from 32 copies of the lowest tops. DFT tried 2 of the lowest paths, and a lower one may exist. Moves between sites and conformers are taken to be faster than the step. One calculator jumped between all these structures, which is the likely cause of any warning on its trajectory's energy.", "known_errors": ["Against 15 barriers of small molecules on Ru, Rh, Ir and NiAl, derived from measurements (three are those of functionals that match molecular beams, one of them RPBE), the mean absolute error was 0.41 eV (46% of the mean size) in rev-vdW-DF2, 0.50 (55%) in r²SCAN+rVV10, 0.35 (39%) in optB88-vdW and 0.16 (18%) in RPBE. On average rev-vdW-DF2 put the 7 from the gas 0.56 eV (77%) too low, the 5 splittings on the surface 0.29 eV (31%) too low and the 3 recombinations 0.28 eV (22%) too high. In rev-vdW-DF2, 29 differences between them of over 0.2 eV (0.87 on average) were 58% off, and 86% had the right sign. So rev-vdW-DF2 missed our pass mark (0.2 eV and 25%, with differences under 50% off and 85% right in sign). RPBE met it. Trends between faces are barely tested. No measured case had a halogen, a precursor or a large ligand, or was on Mo or a silicide.", "In all 26 whole reactions that were checked against tabulated enthalpies (of metal halides, carbonyls and RuO₄), all four methods put the way from the gaseous precursor to the film too far uphill, by a mean 1.6 to 1.9 eV a molecule (47% to 57% of the mean size). Their spread doesn't show this error, and how it's shared among the steps is unknown.", "A random 162 steps were searched again on PET-MAD alone, about three times as hard and from another seed. In rev-vdW-DF2 its top was over 0.1 eV lower (about 14% of a typical barrier) in 24, and that much higher in 11. Only 10 of the lower ones were converged saddles that lead to the products, and those were at most 0.5 eV lower.", "As a test of the program alone, VASP made r²SCAN+rVV10 single points on the same structures for 1099 steps of smaller fragments without spin. Its barriers differed from our DFT code's by a mean 0.004 eV (0.6% of their mean size), and by at most 0.03."], "outcome": "The top is a saddle that was converged on DFT's forces, with a negative curvature along its mode. DFT relaxations from its two sides gave the structures before and after it. Those could stop at 0.05 eV/Å, so either may be a shelf and no true minimum. The Rh–C distance is already 2.80 Å in the minimum before this saddle, which is past what counts as a bond. DFT also followed that first stretch, and its top lies 0.07 eV lower in rev-vdW-DF2.", "top_above_the_reactants_eV": {"rev-vdW-DF2": 0.44, "r²SCAN+rVV10": 0.46, "optB88-vdW": 0.43, "RPBE": 0.58, "range": "0.15 eV, 31% of their mean size (0.03 eV without RPBE)"}, "reaction_energy_eV": {"rev-vdW-DF2": 0.12, "r²SCAN+rVV10": 0.14, "optB88-vdW": 0.11, "RPBE": 0.16, "range": "0.05 eV, 38% of their mean size (0.03 eV without RPBE)", "signs": "agree"}, "rates": {"about": "By transition-state theory, at kT/h over the highest in free energy of the top and the two sides, with no tunnelling, diffusion or count of equivalent paths. Where two fragments meet, a constant is per site, and is to be multiplied by both coverages. The adsorbate's atoms vibrate harmonically on a rigid slab, with imaginary modes and those under 50 cm⁻¹ raised to that, which understates the entropy of what is loosely bound.", "°C": [200, 300, 400], "forward": {"rev-vdW-DF2_zero_point_change_to_the_top_eV": -0.02, "rev-vdW-DF2_prefactor_over_the_top_at_300_°C_per_s": "3.4e+12", "log10_rate_constant_per_s": {"rev-vdW-DF2": [8.0, 8.8, 9.4], "r²SCAN+rVV10": [7.9, 8.7, 9.3], "optB88-vdW": [8.1, 8.9, 9.5], "RPBE": [6.6, 7.6, 8.4], "range": [1.5, 1.3, 1.1], "range_without_RPBE": [0.2, 0.2, 0.2]}}, "backward": {"rev-vdW-DF2_zero_point_change_to_the_top_eV": -0.02, "rev-vdW-DF2_prefactor_over_the_top_at_300_°C_per_s": "3.2e+12", "log10_rate_constant_per_s": {"rev-vdW-DF2": [9.2, 9.8, 10.2], "r²SCAN+rVV10": [9.2, 9.8, 10.2], "optB88-vdW": [9.2, 9.8, 10.2], "RPBE": [8.1, 8.9, 9.5], "range": [1.1, 0.9, 0.7], "range_without_RPBE": [0.0, 0.0, 0.0]}}}, "in_rev-vdW-DF2": {"apart": {"Rh(Cp)*": "Rh to 5 Rh; C to 1 Rh (×4)", "Rh*": "Rh to 5 Rh", "(Cp)*": "C to 1 Rh (×5)"}, "along_the_path": {"before": {"eV_against_the_top_on_the_structures_mesh": -0.1, "parting_Rh1–C2_Å": 2.8, "bonded": "Rh to 5 Rh; C to 1 Rh (×5)"}, "top": {"eV_against_the_top_on_the_structures_mesh": 0.0, "parting_Rh1–C2_Å": 2.9, "bonded": "Rh to 5 Rh; C to 1 Rh (×5)"}, "after": {"eV_against_the_top_on_the_structures_mesh": -0.03, "parting_Rh1–C2_Å": 2.91, "bonded": "Rh to 5 Rh; C to 1 Rh (×5)"}}, "at_the_top": {"bonds_to_the_slab_Å": {"Rh1–Rh(s)": [2.53, 2.54, 2.6, 2.64, 2.67], "C2–Rh(s)": [2.22], "C4–Rh(s)": [2.13], "C6–Rh(s)": [2.48], "C8–Rh(s)": [2.15], "C10–Rh(s)": [2.2]}, "own_bonds_Å": {"C2–C4": 1.48, "C4–C6": 1.45, "C6–C8": 1.44, "C2–C10": 1.44, "C8–C10": 1.48}, "bader_charge_e": -0.15, "bader_charges_e": {"Rh1": 0.01, "C2": -0.11, "C4": -0.1, "C6": -0.09, "C8": -0.09, "C10": -0.09}, "work_function_eV": {"clean": 5.15, "with_it": 4.35}, "d_band_centre_of_the_bonded_atoms_when_clean_eV": -1.78, "largest_move_of_a_slab_atom_Å": 0.16, "wavenumbers_cm-1": "53i 111 119 122 130 179 272 317 358 576 583 737 746 759 764 766 862 868 916 943 978 1018 1028 1219 1268 1275 1329 1346 3054 3065 3070 3085 3091", "structure_Å": "Rh1 0.00 0.00 0.72; C2 -1.96 -1.55 2.21; H3 -1.74 -0.71 2.87; C4 -1.05 -2.71 2.07; H5 -0.17 -2.84 2.70; C6 -1.87 -3.83 1.65; H7 -1.58 -4.88 1.76; C8 -3.24 -3.40 1.49; H9 -4.10 -4.07 1.62; C10 -3.29 -1.97 1.86; H11 -4.20 -1.49 2.22; Rh(s) -1.03 0.87 -1.41; Rh(s) 1.09 -0.87 -1.40; Rh(s) 1.40 1.69 -0.66; Rh(s) -2.46 -0.85 0.16; Rh(s) -0.28 -2.55 0.09; Rh(s) -2.79 -3.43 -0.61"}}, "notes_on_the_results": {"doubts": ["Rh(Cp)* has a ring that lies on the slab, and holds its Rh by only one carbon, so it's well on the way to splitting."]}, "run_times": ["a search for a fragment's poses with the learned potential PET-MAD (83 atoms): 584 s on 16 vCPUs (AMD EPYC).", "a search for a step's saddles with the learned potential PET-MAD (83 atoms): 1,753 s on 16 vCPUs (AMD EPYC).", "rev-vdW-DF2 search for a saddle and its ends in our DFT code, with the learned potential PET-MAD choosing the steps, 2 runs (83 atoms): 2,048 to 2,355 s each on 16 vCPUs (Intel Xeon).", "rev-vdW-DF2 relaxation of a slab in our DFT code (72 atoms): 34 s on 16 vCPUs (AMD EPYC).", "rev-vdW-DF2 single point on a slab in our DFT code, with a search for lower electronic states, 3 runs (72 to 83 atoms): 25 to 363 s each on 16 vCPUs (AMD EPYC).", "r²SCAN+rVV10 single point on a slab in our DFT code, with a search for lower electronic states, 2 runs (72 to 83 atoms): 122 to 193 s each on 16 vCPUs (AMD EPYC).", "optB88-vdW single point on a slab in our DFT code, with a search for lower electronic states, 2 runs (72 to 83 atoms): 38 to 99 s each on 16 vCPUs (AMD EPYC, Intel Xeon).", "RPBE single point on a slab in our DFT code, with a search for lower electronic states, 2 runs (72 to 83 atoms): 29 to 56 s each on 16 vCPUs (AMD EPYC).", "searches for saddles and their ends with a learned potential, and not DFT (83 atoms): 28 s on one shared H100.", "rev-vdW-DF2 force constants of an adsorbate by finite differences in our DFT code, 2 runs (83 atoms): 874 to 2,146 s each on 16 vCPUs (AMD EPYC, Intel Xeon)."]}